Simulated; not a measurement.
{"formula": "Ni8Ga2Al", "space_group": "Immm", "property": "magnetic ground state among collinear orders", "method": {"name": "r²SCAN", "program": "dft", "known_error": "On metals of V to Ni other than oxides and halides in our tests, it told rightly whether a magnet has a net moment or is an antiferromagnet in 82 of 96, made strong magnets' net moments 14% too large on average, and gave moments to 13 of 22 that have no magnetic order. Its competing phases and elements may have used any of our builds. Put on one zero, their energies agreed within 0.13 meV per atom in nine of ten, but about one magnetic run in fifty ended in another state."}, "notes": ["The moments are spins alone, and a site's is that within a sphere whose radius is about 0.4 of its atom's shortest bond.", "A label such as Ni1 counts that element's sites, in the structure's order.", "Moments that are too large can reverse the polarisation's sign, as they do in iron.", "In our tests r²SCAN made most magnetic metals' net moments too large, a few by over half. A weak moment can be several times too large, and even a large one may not be real."], "caution": "Some of these results are doubtful; see the notes after them.", "values": {"magnetic_order": "ferromagnetic", "kind_of_order_is_decided_in_this_method": true, "net_moment_μB_per_formula_unit": 2.03, "magnetisation_T": 0.18, "site_moments_μB": {"Ni1": 0.29, "Ni2": 0.43, "Ni3": 0.23}, "spin_polarisation_at_fermi_level_percent": -56, "list_of_orders": [{"order": "parallel spins", "energy_meV_per_magnetic_atom": 0}, {"order": "spins opposed in 1/3 of the Ni2–Ni3 pairs at 2.47 Å and none of the Ni2–Ni2 pairs at 3.57 Å (0.2 μB on only 1/4 of the Ni)", "energy_meV_per_magnetic_atom": 5.2}, {"order": "spins opposed in all of the Ni2–Ni2 pairs at 3.57 Å (0.2 μB on only 1/4 of the Ni)", "energy_meV_per_magnetic_atom": 7.0}]}, "structure": {"cell": {"a": 3.568, "b": 6.72, "c": 10.745}, "sites": [["Ni", "4g", 0, 0.258, 0], ["Ni", "4i", 0, 0, 0.1633], ["Ni", "8l", 0, 0.246, 0.3343], ["Ga", "4j", 0.5, 0, 0.3338], ["Al", "2b", 0, 0.5, 0.5]], "relaxed_in": "r²SCAN", "starting_structure": "a calculated one from the Alexandria database"}, "ground_state": {"method": "r²SCAN", "program": "dft", "energy_above_hull_meV_per_atom": 106}, "notes_on_the_results": {"notes": ["By their coarse meshes of k-points, the list's energies can be several meV off.", "The polarisation is averaged over about 0.1 eV, and is negative since it favours the minority spin.", "DFT often gives a metal weak moments that the real one lacks, so this one's may not be real.", "This is the lowest state found from 18 collinear starts. The list's distances and energies, per Ni, are from rougher runs with fewer k-points, on the structure relaxed from parallel spins. With the full k-points, and relaxed only where that promised a gain, the best other state lies 5.8 meV per Ni higher. The list leaves out the state without moments, which lies at +8.2."]}}